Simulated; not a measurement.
{"formula": "SrIn2As2", "space_group": "P6_3/mmc", "property": "the elastic constants, and the bulk, shear and Young's moduli, in a hybrid", "method": {"name": "small strains in a hybrid, starting from the crystal as relaxed in PBE0", "program": "dft", "run_in": "PBE0", "as_run": ["The DFT code strained the relaxed crystal in PBE0. Its stresses are corrected for a coarse k-mesh by runs of r²SCAN. r²SCAN has next to no gap there, so a second coarse mesh checks that correction. With unscreened exchange a metal's shear constants may be further off."], "in_general": "The crystal is strained slightly along each independent direction, in the hybrid that relaxed it and its own magnetic order. Each cell's atoms are relaxed on a coarse k-mesh, and r²SCAN's change of stress on a fine one corrects for that, except in a magnetic or correlated insulator, or where a strain nearly closes r²SCAN's gap. The moduli are Hill's means at 0 K. The DFT code relaxes the crystal and each strained cell's atoms, and gives the stresses. Our own scripts combine them and fit the constants.", "caveats": ["Those differ slightly, which adds to the error of any difference between the runs, and can by itself fail a check."]}, "caution": "Some of these results are doubtful; see the notes after them.", "structure": {"cell": {"a": 4.244, "c": 18.214}, "sites": [["Sr", "2a", 0, 0, 0], ["In", "4f", "1/3", "2/3", 0.1733], ["As", "4f", "1/3", "2/3", 0.6092]], "relaxed_in": "PBE0", "starting_structure": "a calculated one from the Materials Project"}, "values": {"bulk_modulus_in_GPa": 51, "shear_modulus_in_GPa": 34, "Young's_modulus_in_GPa": 83}, "notes_on_the_results": {"notes": ["The DFT code strained the relaxed crystal in PBE0. Its stresses are corrected for a coarse k-mesh by runs of r²SCAN. r²SCAN has next to no gap there, so a second coarse mesh checks that correction. With unscreened exchange a metal's shear constants may be further off.", "Elastic constants in GPa (atoms relaxed under strains of about 2%, x along a and y in the plane of a and b): C₁₁ = 98.0, C₁₂ = 27.3, C₁₃ = 27.2, C₃₃ = 95.6, C₄₄ = 31.5.", "A polycrystal, by Hill's mean: bulk modulus 50.6 GPa, shear modulus 33.6 GPa, Young's modulus 82.6 GPa, Poisson's ratio 0.23.", "A strain moves atoms by up to 0.07 Å, so a constant may depend on the strain's size.", "With 72 k-points on the coarse mesh in place of 54, the bulk and shear moduli are 50.6 and 33.6 GPa, and single strains' stiffnesses move by up to 1%.", "Held at PBE0's lattice and not its own, and with its atoms relaxed, r²SCAN gives a bulk modulus of 51.0 GPa and a shear modulus of 33.0 GPa."], "on_the_method": {"caveats": ["With 72 k-points on the coarse mesh in place of 54, the bulk and shear moduli are 50.6 and 33.6 GPa, and single strains' stiffnesses move by up to 1%."]}}, "run_times": {"this_calculation": ["r²SCAN relaxation in a fixed cell for the elastic constants, 5 runs (10 atoms, 784 k-points): from 24 s (4 steps) to 97 s (5 steps) on 16 vCPUs (AMD EPYC), summing to 5.1 min.", "PBE0 relaxation in a fixed cell for the elastic constants, 4 runs (10 atoms, 54 k-points): from 42 s (2 steps) to 1.9 min (4 steps) on 16 vCPUs (AMD EPYC), summing to 4.3 min.", "r²SCAN single point for the elastic constants, 8 runs (10 atoms): from 7 s (54 k-points) to 10 s (72 k-points) on 4 vCPUs (AMD EPYC), summing to 68 s.", "r²SCAN single point for the elastic constants, 2 runs (10 atoms, 784 k-points): 23 s each on 4 vCPUs (AMD EPYC).", "r²SCAN single point for the elastic constants, 2 runs (10 atoms, 784 k-points): 28 to 39 s each on 16 vCPUs.", "PBE0 single point for the elastic constants, 4 runs (10 atoms, 72 k-points): 62 to 97 s each on 16 vCPUs, summing to 5.5 min.", "Together these used 4.4 vCPU-hours."]}}